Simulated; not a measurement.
{"formula": "PdGa", "space_group": "P2_13", "property": "the formation energy and the cohesive energy", "method": {"name": "the RPA on formation and cohesion, starting from the crystal as relaxed in r²SCAN", "program": "VASP 6.6.1", "as_run": ["VASP calculated the energy by the RPA, with exact exchange, on r²SCAN's orbitals, for the structure that r²SCAN relaxed, and moved no atom."], "by_quantity": ["formation energy, cohesive energy: RPA"], "in_general": "Exact exchange plus correlation in the random-phase approximation (RPA), on r²SCAN's orbitals, for the relaxed crystal, its elements and most free atoms, without vibrations. It takes metals and magnets. In our tests it missed 41 measured formation enthalpies by 0.05 eV per atom on average, and r²SCAN by 0.07. Twelve light insulators' cohesive energies were 0.1 to 0.4 eV per atom below the measurements in Goldzak et al. (2022). VASP gives the exchange and correlation energies. In a second check, our DFT code repeats them for the crystal and most elements, but no free atom. Our own scripts combine and extrapolate runs with several cutoffs, k-meshes, boxes and frozen cores.", "caveats": ["The error is judged from the changes with the k-mesh and from tests against a second program. The cohesive energy's error also has an allowance for the free atoms, which is largest, and partly a guess, for an open d shell. Both errors leave out the RPA's own error.", "The RPA's orbitals, r²SCAN's and not PBEsol's, were chosen here partly because they matched measured energies and volumes slightly better, in tests that may have included this crystal."]}, "notes": ["VASP calculated the energy by the RPA, with exact exchange, on r²SCAN's orbitals, for the structure that r²SCAN relaxed, and moved no atom.", "The error is judged from the changes with the k-mesh and from tests against a second program. The cohesive energy's error also has an allowance for the free atoms, which is largest, and partly a guess, for an open d shell. Both errors leave out the RPA's own error. Between two forms of one formula the elements cancel, which usually leaves an error of 0.01 to 0.025 eV per atom. The calculations went as far as 64 k-points for PdGa."], "structure": {"cell": {"a": 4.905}, "sites": [["Pd", "4a", 0.3581, 0.3581, 0.3581], ["Ga", "4a", 0.6571, 0.6571, 0.6571]], "relaxed_in": "r²SCAN", "starting_structure": "a measured one from the Crystallography Open Database"}, "values": {"formation_energy_by_the_RPA_in_eV_per_atom": -0.72, "cohesive_energy_by_the_RPA_in_eV_per_atom": 3.87}, "notes_on_the_results": {"notes": ["Formation energy by the RPA: −0.72 ± 0.03 eV per atom, from fcc Pd (space group Fm-3m) and α-Ga (space group Cmce), whose energies were found beforehand. Solid Pd and Ga are as r²SCAN+rVV10 relaxed them.", "r²SCAN itself gives a formation energy of −0.656 eV per atom. From the RPA's forms of the elements, without the false moments that it gives metallic Pd, it would give about −0.66.", "Cohesive energy by the RPA: 3.87 ± 0.08 eV per atom, from free atoms, without zero-point motion. For comparison, it gives 3.57 for fcc Pd and 2.72 for α-Ga, in eV per atom.", "r²SCAN itself gives a cohesive energy of 4.13 eV per atom. On the same structure as the RPA, exact exchange alone gives 1.1 eV per atom."], "on_the_method": {"uncertainty_of_the_calculation": {"formation energy": "0.03 eV per atom", "cohesive energy": "0.08 eV per atom"}}}, "run_times": {"this_calculation": ["Choice of k-meshes: 1 s on 4 vCPUs (AMD EPYC).", "VASP, r²SCAN ground state (8 atoms, 12×12×12 k-mesh): 3.0 min on 16 vCPUs (AMD EPYC).", "VASP, RPA@r²SCAN total energy with its ground state (8 atoms, 2×2×2 k-mesh, 540 eV cutoff, all bands, 360 eV response cutoff): 48 min on 32 vCPUs (AMD EPYC).", "VASP, EXX@r²SCAN energy with its ground state, 2 runs (8 atoms, 2×2×2 k-mesh): 40 to 52 s each on 16 vCPUs.", "VASP, RPA@r²SCAN total energy at reduced cutoffs with its ground state (8 atoms, 2×2×2 k-mesh, 400 eV cutoff, bands to 220 eV, 150 eV response cutoff): 2.4 min on 16 vCPUs (AMD EPYC).", "VASP, RPA@r²SCAN total energy at reduced cutoffs with its ground state, 2 runs (8 atoms, 400 eV cutoff, bands to 220 eV, 150 eV response cutoff): 4.5 min (3×3×3 k-mesh) and 34 min (4×4×4 k-mesh) on 32 vCPUs (AMD EPYC).", "Together these used 48 vCPU-hours."]}}